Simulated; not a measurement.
{"formula": "Ba2V4Te3O18", "space_group": "C2/c", "property": "the band gap in LAK, TASK, mTASK or HLE17, semilocal stand-ins for a hybrid", "method": {"name": "a meta-GGA made for gaps, starting from the crystal as relaxed in r²SCAN", "program": "VASP 6.6.1", "settings": {"functional": "LAK"}, "run_in": "LAK", "in_general": "Each meta-GGA is self-consistent on the ground state's structure and magnetic order, without spin–orbit coupling. Against measured gaps, our mean signed errors for s–p semiconductors and for insulators over 4.5 eV were: TASK +0.1 and −0.5 eV, mTASK +0.4 and +0.5, LAK −0.2 and −2.4, HLE17 −0.3 and −1.7, and r²SCAN −0.6 and −2.5. All were low for oxides with empty d shells, and TASK averaged −0.7 in oxides and fluorides. VASP gives the levels, and our own scripts find the band edges. Any check in GPAW calls Libxc through a wrapper of our own for LAK and HLE17, and makes some of its PAW files afresh."}, "structure": {"cell": {"a": 19.897, "b": 5.672, "c": 14.824, "beta": 99.09}, "sites": [["Ba", "8f", 0.1648, 0.0761, 0.2937], ["V", "8f", 0.0169, 0.1014, 0.101], ["V", "8f", 0.2264, 0.0269, 0.0881], ["Te", "4e", 0, 0.635, 0.25], ["Te", "8f", 0.1102, 0.3965, 0.9681], ["O", "8f", 0.0264, 0.1814, 0.9822], ["O", "8f", 0.0442, 0.1438, 0.6848], ["O", "8f", 0.054, 0.2205, 0.3764], ["O", "8f", 0.0793, 0.278, 0.1483], ["O", "8f", 0.0909, 0.3157, 0.843], ["O", "8f", 0.167, 0.1209, 0.9872], ["O", "8f", 0.1962, 0.1863, 0.6443], ["O", "8f", 0.1942, 0.4258, 0.4359], ["O", "8f", 0.2371, 0.252, 0.1593]], "relaxed_in": "r²SCAN", "starting_structure": "a measured one from the Crystallography Open Database"}, "values": {"band_gap_in_LAK_in_eV": 3.3, "excess_of_the_least_direct_gap_over_the_band_gap_in_LAK_in_eV": 0.04}, "notes_on_the_results": {"notes": ["Band gap in LAK, by VASP, on the structure that r²SCAN gave: 3.30 eV, indirect, from the zone-boundary point k = (0.5, 0.5, 0) to a point near k = (0, 0.13, 0). The least direct gap is 3.33 eV, at the zone-boundary point k = (0.5, 0.5, 0). Here k is in the reciprocal axes of the conventional cell.", "Band gap in r²SCAN itself, by our DFT code in the ground state: 3.20 eV, indirect, from the zone-boundary point k = (0.5, 0.5, 0) to a point near k = (0, 0.14, 0)."]}, "run_times": {"this_calculation": ["VASP, LAK ground state and band-edge search (54 atoms, 15 k-points): 2.2 h on 16 vCPUs (AMD EPYC)."]}}